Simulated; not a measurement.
{"series": "cyclo[C(CHC)CHCHCHCH]*, on the clean faces of conductors", "what_changes": "the face", "about": "These values are gathered from the members' own records, and the series may have further members that aren't given here. A pair of members is compared in the methods that have both. The methods disagree on it if two put it in opposite orders, each by more than any stated margin, and it's otherwise too close to tell if one is within that margin. Signs are counted likewise. A percentage is null where the mean size is within the margin. Agreement between methods doesn't show that they're right.", "quantities": [{"quantity": "the energy of 7 CH4(g) → cyclo[C(CHC)CHCHCHCH]* + 11.5 H2(g), in eV", "methods_and_checks": ["Plane-wave PAW DFT. rev-vdW-DF2 made the structures and vibrations, from starts that learned potentials proposed, and r²SCAN+rVV10, optB88-vdW and RPBE are single points on those structures. optB88-vdW is close kin to rev-vdW-DF2, so their agreement shows little, and RPBE has no dispersion, so it binds large fragments too weakly. A star marks what is adsorbed. Each fragment is alone in its cell on a clean face, where a film that grows is crowded and rough. Energies are electronic, with no zero-point energy unless they say so. Against 9 binding energies of H, O and small molecules on Ru, Rh and Ir, derived from measurements, the mean absolute error was 0.33 eV (29% of the mean size) in rev-vdW-DF2, 0.49 (43%) in r²SCAN+rVV10, 0.33 (29%) in optB88-vdW and 0.29 (25%) in RPBE. In rev-vdW-DF2, all of them were too strong. RPBE's error is mostly that of NH₃ and two alkanes, which it binds too weakly or not at all. In rev-vdW-DF2, 7 differences between them of over 0.2 eV (0.61 on average) were 25% off, and 100% had the right sign. So rev-vdW-DF2 missed our pass mark (0.2 eV and 25%, with differences under 50% off and 85% right in sign). Trends between faces are barely tested. No measured case had a halogen, a precursor or a large ligand, or was on Mo or a compound."], "members": [{"member": "Co(0001)", "note": "It changes the cell's moment by -3.5 μB in rev-vdW-DF2, but by -1.3 in r²SCAN+rVV10, so their magnetic states may differ.", "rev-vdW-DF2": 6.88, "r²SCAN+rVV10": 8.18, "optB88-vdW": 7.05, "RPBE": 9.7}, {"member": "Ir(111)", "rev-vdW-DF2": 6.11, "r²SCAN+rVV10": 6.76, "optB88-vdW": 6.36, "RPBE": 8.78}, {"member": "Mo(110)", "rev-vdW-DF2": 5.25, "r²SCAN+rVV10": 6.03, "optB88-vdW": 5.42, "RPBE": 7.74}, {"member": "Ni(111)", "rev-vdW-DF2": 6.84, "r²SCAN+rVV10": 7.79, "optB88-vdW": 6.97, "RPBE": 9.54}, {"member": "Ni₂Al₃(10-11)", "rev-vdW-DF2": 6.7, "r²SCAN+rVV10": 7.64, "optB88-vdW": 6.59, "RPBE": 8.71}, {"member": "Rh(111)", "rev-vdW-DF2": 6.05, "r²SCAN+rVV10": 6.73, "optB88-vdW": 6.22, "RPBE": 8.7}, {"member": "Ru(0001)", "rev-vdW-DF2": 5.55, "r²SCAN+rVV10": 6.29, "optB88-vdW": 5.77, "RPBE": 8.23}, {"member": "Ru(10-11)", "rev-vdW-DF2": 5.19, "r²SCAN+rVV10": 5.92, "optB88-vdW": 5.42, "RPBE": 7.84}, {"member": "RuAl(100)", "rev-vdW-DF2": 8.18, "r²SCAN+rVV10": 9.4, "optB88-vdW": 8.1, "RPBE": 10.1}, {"member": "RuAl(110)", "rev-vdW-DF2": 6.62, "r²SCAN+rVV10": 7.46, "optB88-vdW": 6.82, "RPBE": 9.02}], "agreement": {"margin": 0.05, "all methods but RPBE": {"on_each_member's_sign": {"agree": 10, "disagree": 0}, "on_each_pair's_order": {"agree": 41, "disagree": 1, "too_close_to_tell": 3}}, "all methods": {"on_each_member's_sign": {"agree": 10, "disagree": 0}, "on_each_pair's_order": {"agree": 39, "disagree": 3, "too_close_to_tell": 3}}, "r²SCAN+rVV10 against rev-vdW-DF2": {"on_each_member's_sign": {"agree": 10, "disagree": 0}, "on_each_pair's_order": {"agree": 43, "disagree": 0, "too_close_to_tell": 2}, "mean_difference": 0.883, "mean_absolute_difference_as_percent_of_the_mean_size": 13.9, "mean_absolute_difference_in_changes_between_members_as_percent_of_their_mean_size": 24.1}, "optB88-vdW against rev-vdW-DF2": {"on_each_member's_sign": {"agree": 10, "disagree": 0}, "on_each_pair's_order": {"agree": 42, "disagree": 1, "too_close_to_tell": 2}, "mean_difference": 0.135, "mean_absolute_difference_as_percent_of_the_mean_size": 2.7, "mean_absolute_difference_in_changes_between_members_as_percent_of_their_mean_size": 12.6}, "RPBE against rev-vdW-DF2": {"on_each_member's_sign": {"agree": 10, "disagree": 0}, "on_each_pair's_order": {"agree": 40, "disagree": 3, "too_close_to_tell": 2}, "mean_difference": 2.5, "mean_absolute_difference_as_percent_of_the_mean_size": 39.4, "mean_absolute_difference_in_changes_between_members_as_percent_of_their_mean_size": 31.5}}}]}